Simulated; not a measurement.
{"material": "amorphous SiO₂/largely crystalline HfO₂ with an oxide layer of 75% Ge and 25% Ta", "family": "dipole layers between amorphous silica and largely crystalline hafnia", "design": {"dopant": "Ta", "codopant": "Ge", "share": 75}, "added_cations_1e14_per_cm2": {"Ge": 5.44, "Ta": 1.81}, "method": "Learned potentials made this structure. NEP89 quenched the two films, and PET-MAD relaxed them, and then, with every mass set to 25 u, melted the middle of the stack at 5000 K, held it at 3200 K for 4.5 ps, cooled it to 1400 K in 9 ps and then to 100 K, and relaxed it. r²SCAN at 500 eV (PAW, Γ point, dipole correction) then relaxed it for up to 12 steps, towards 0.12 eV/Å. Atoms tagged 0 stayed where the potentials put them, and those tagged 2 moved as one body. The undoped stacks' and crystalline oxides' values were calculated beforehand in the DFT code, with the same PAW files. A threshold shift is the vacuum step of a blank, which is the same stack with a layer of HfO₂, less this stack's.", "check_against_measurements": "This method missed its check: for six elements, differences between mean shifts were 0.32 V off, where 0.25 was allowed and predicting no change gives 0.44. That supports a large change's direction, and not its size. The other quantities are unchecked. No measured shift was compared for Ge.", "limits": "There is no silicon channel, gate metal or fixed charge, and the layer was put at the interface by hand. The potentials have no explicit long-range electrostatics. PET-MAD's energies favour large dipoles more than r²SCAN's do, so it probably exaggerates differences between layers. The slab's free faces can set its gap. The melt's height is fixed by an assumed volume for each oxide, which the added thickness mostly repeats.", "note": "This is one small glass. Its step scatters from glass to glass by 0.6 to 1.2 V, depending on the layer, so only the mean of many is a prediction. A state's shares are as the DFT code divides it among the atoms, and another division would give other shares.", "zero_of_the_shifts": "The blank only adds HfO₂ to HfO₂, which should shift nothing, yet its vacuum step lies 0.26 ± 0.05 V from that of the stack with no layer, for an unknown cause. So the zero of these shifts is unsure by about that much, and those from the blank were mostly more negative than the measured ones. This layer's mean shift is negative from the blank and positive from the stack with no layer, so the calculation doesn't show which way it moves a threshold.", "threshold_shift_of_all_cells_V": {"mean": -0.209, "standard_error": 0.072, "cells": 126, "mean_from_the_stack_with_no_layer": 0.06}, "r2SCAN": {"vacuum_step_hafnia_less_silica_eV": -3.781, "slab_gap_eV": 0.207, "highest_filled_state_shares": {"O": 0.93, "Si": 0.07, "Hf": 0.0, "Ta": 0.0, "Ge": 0.0}, "lowest_empty_state_shares": {"O": 0.39, "Si": 0.0, "Hf": 0.6, "Ta": 0.0, "Ge": 0.01}, "threshold_shift_V": 2.865, "largest_force_left_eV_per_angstrom": 0.062, "dopants": {"Ge": {"effective_coordination_number": 4.3, "oxygen_bond_angstrom": 1.775, "share_of_its_oxygens_on_Si": 0.17, "share_of_its_oxygens_on_Hf": 0.54}, "Ta": {"effective_coordination_number": 4.49, "oxygen_bond_angstrom": 1.901, "share_of_its_oxygens_on_Si": 0.0, "share_of_its_oxygens_on_Hf": 0.25}}, "Si_O_Si_bridges": 43, "oxygens_on_one_Si": 10, "O_O_bonds": 0}, "structure_from_the_learned_potentials": {"cell_angstrom": [10.5, 10.5, 30.0], "elements": "O O O O O O O O O O Si O O Si O Si O Si Si Si O O Si O Si Si O O O O O O O O O Si Si Si Si O O O O Si Si Si Si O O O O O O Si O Si Si Si O Si Si O O O Si O O O O O O O O O Hf O O Hf O O O O Hf Hf O Hf Hf O O O O O O O Hf Hf Hf O O O Hf O O O O Hf O O O O O Hf Hf O O O O Hf O O O Hf Hf O O Hf Hf O O O Hf O Hf O O Hf Hf O Hf O Hf O O O O O O Ta Ge Ge Ge O O Ge O O O O O O Ge O Ta O O O O O Ge", "tags": "1111110101100110011011001100011111101000000011001010110101000101010000002122121222221111211211111221122111122212122222112121221122222111112122111111111111111111111111111", "positions_angstrom": [[7.803, 4.208, 12.756], [4.586, 4.1, 12.322], [9.836, 10.101, 11.175], [1.572, 0.369, 9.912], [7.184, 4.71, 10.366], [1.489, 3.002, 15.778], [4.453, 9.65, 7.064], [9.519, 10.489, 13.797], [8.537, 1.467, 6.616], [8.723, 6.451, 11.343], [4.708, 5.708, 12.382], [7.376, 3.233, 5.303], [0.946, 4.693, 7.304], [3.336, 3.089, 12.556], [5.729, 0.203, 10.927], [6.876, 3.673, 9.226], [5.668, 2.308, 6.828], [8.353, 2.801, 13.252], [1.768, 1.89, 10.42], [7.638, 4.477, 6.344], [6.272, 6.157, 12.476], [6.991, 2.107, 9.666], [7.037, 1.801, 6.088], [3.736, 7.984, 9.123], [1.505, 1.492, 16.324], [0.043, 10.299, 9.758], [4.227, 7.091, 6.717], [0.634, 2.072, 6.896], [2.06, 8.692, 7.198], [7.608, 9.507, 12.314], [7.347, 2.325, 14.421], [4.185, 6.268, 10.969], [8.339, 1.59, 12.17], [0.606, 2.082, 11.546], [9.926, 3.171, 13.602], [10.15, 5.696, 7.328], [7.545, 5.433, 11.753], [1.544, 3.213, 7.634], [5.978, 0.838, 9.475], [6.539, 0.26, 5.711], [0.088, 8.867, 9.03], [5.784, 6.479, 8.693], [7.687, 3.846, 7.842], [4.573, 2.698, 7.954], [6.113, 9.366, 11.734], [4.915, 7.198, 9.871], [0.469, 8.68, 7.448], [9.09, 5.178, 6.203], [5.929, 8.172, 10.681], [5.279, 3.87, 8.868], [5.149, 9.223, 13.044], [10.352, 9.984, 6.672], [3.15, 2.185, 11.219], [8.837, 0.055, 12.326], [9.738, 0.863, 8.803], [0.433, 3.494, 12.325], [5.798, 6.813, 7.086], [10.039, 5.944, 10.428], [4.536, 1.378, 8.909], [9.944, 0.983, 7.202], [3.575, 8.362, 7.534], [3.269, 6.091, 16.727], [6.461, 5.6, 6.257], [1.398, 0.352, 15.183], [6.073, 9.755, 6.927], [3.847, 2.242, 13.831], [9.519, 5.755, 8.821], [6.605, 8.215, 6.775], [3.15, 3.108, 7.293], [6.627, 10.364, 8.343], [1.504, 2.949, 9.221], [10.481, 7.232, 6.931], [4.666, 1.356, 22.88], [2.812, 1.197, 17.198], [1.164, 8.077, 24.27], [1.161, 9.331, 22.686], [1.213, 10.184, 19.049], [6.413, 5.492, 23.169], [2.976, 7.798, 20.741], [1.166, 6.605, 22.882], [6.412, 4.118, 24.64], [8.16, 9.333, 22.687], [9.914, 5.494, 23.169], [4.666, 2.825, 24.271], [10.066, 8.85, 16.166], [0.999, 3.879, 20.535], [10.072, 0.946, 19.201], [9.976, 5.181, 20.998], [8.163, 6.608, 22.879], [9.837, 7.943, 20.469], [4.334, 2.462, 19.615], [1.167, 4.08, 22.69], [4.682, 5.893, 19.433], [6.538, 4.296, 18.951], [0.01, 3.856, 16.77], [1.261, 8.879, 20.576], [2.953, 0.933, 19.127], [2.916, 1.678, 24.697], [2.913, 4.119, 24.648], [0.129, 1.682, 17.311], [8.066, 4.061, 20.592], [9.909, 1.679, 24.697], [2.916, 6.929, 24.697], [6.381, 5.363, 21.13], [8.635, 10.123, 18.906], [3.148, 6.898, 18.566], [7.105, 1.74, 18.474], [6.413, 9.369, 24.645], [8.164, 1.361, 22.871], [4.664, 6.608, 22.878], [6.46, 2.737, 20.976], [9.911, 0.243, 23.17], [4.756, 4.148, 20.566], [6.412, 6.926, 24.696], [9.914, 6.929, 24.695], [4.67, 9.332, 22.684], [4.661, 4.08, 22.688], [2.913, 0.243, 23.169], [2.951, 10.374, 20.992], [9.94, 10.496, 21.076], [1.163, 1.356, 22.886], [4.609, 9.044, 20.476], [4.665, 8.077, 24.269], [1.234, 7.431, 18.882], [2.914, 9.37, 24.638], [8.164, 2.827, 24.266], [5.464, 2.13, 14.928], [8.495, 3.76, 16.923], [8.164, 4.085, 22.684], [6.418, 1.676, 24.694], [8.163, 8.077, 24.271], [9.912, 4.12, 24.641], [6.416, 0.24, 23.169], [0.54, 4.677, 18.591], [2.796, 4.74, 20.838], [9.991, 6.459, 19.033], [8.227, 9.222, 20.563], [6.457, 7.991, 20.343], [1.164, 2.829, 24.274], [9.142, 6.743, 17.174], [2.915, 5.491, 23.174], [9.909, 9.37, 24.642], [0.594, 5.484, 15.782], [4.067, 8.521, 18.56], [5.895, 5.968, 15.471], [6.535, 0.051, 20.997], [5.572, 3.213, 16.549], [10.234, 7.057, 15.355], [5.352, 9.278, 14.77], [6.0, 1.413, 19.834], [0.206, 9.689, 14.744], [6.901, 8.625, 15.378], [4.123, 8.288, 15.473], [4.189, 6.541, 15.337], [10.298, 4.499, 11.242], [0.698, 8.103, 14.067], [8.151, 5.933, 19.575], [1.492, 2.128, 19.848], [1.931, 3.888, 12.841], [6.534, 7.1, 17.827], [6.432, 6.394, 19.449], [9.474, 2.753, 20.036], [7.309, 6.998, 16.132], [5.332, 0.315, 15.503], [8.601, 6.555, 14.671], [0.857, 6.786, 10.542], [3.825, 6.177, 13.677], [4.893, 0.157, 19.197], [6.952, 3.259, 17.578]]}, "structure_after_r2SCAN": {"cell_angstrom": [10.5, 10.5, 30.0], "elements": "O O O O O O O O O O Si O O Si O Si O Si Si Si O O Si O Si Si O O O O O O O O O Si Si Si Si O O O O Si Si Si Si O O O O O O Si O Si Si Si O Si Si O O O Si O O O O O O O O O Hf O O Hf O O O O Hf Hf O Hf Hf O O O O O O O Hf Hf Hf O O O Hf O O O O Hf O O O O O Hf Hf O O O O Hf O O O Hf Hf O O Hf Hf O O O Hf O Hf O O Hf Hf O Hf O Hf O O O O O O Ta Ge Ge Ge O O Ge O O O O O O Ge O Ta O O O O O Ge", "tags": "1111110101100110011011001100011111101000000011001010110101000101010000002122121222221111211211111221122111122212122222112121221122222111112122111111111111111111111111111", "positions_angstrom": [[7.912, 4.251, 12.817], [4.691, 4.053, 12.255], [9.864, 10.107, 11.161], [1.583, 0.367, 9.911], [7.218, 4.657, 10.403], [1.831, 2.829, 15.606], [4.453, 9.65, 7.064], [9.627, 10.44, 13.774], [8.537, 1.467, 6.616], [8.804, 6.454, 11.324], [4.806, 5.662, 12.305], [7.376, 3.233, 5.303], [0.946, 4.693, 7.304], [3.423, 3.067, 12.5], [5.73, 0.204, 10.936], [6.876, 3.673, 9.226], [5.668, 2.308, 6.828], [8.481, 2.846, 13.28], [1.786, 1.887, 10.405], [7.638, 4.477, 6.344], [6.352, 6.14, 12.444], [6.987, 2.104, 9.679], [7.037, 1.801, 6.088], [3.736, 7.984, 9.123], [1.803, 1.301, 16.107], [0.06, 10.295, 9.732], [4.227, 7.091, 6.717], [0.634, 2.072, 6.896], [2.06, 8.692, 7.198], [7.622, 9.588, 12.338], [7.495, 2.319, 14.451], [4.231, 6.257, 10.946], [8.47, 1.64, 12.2], [0.678, 2.077, 11.592], [10.062, 3.21, 13.704], [10.15, 5.696, 7.328], [7.65, 5.43, 11.733], [1.544, 3.213, 7.634], [5.978, 0.838, 9.475], [6.539, 0.26, 5.711], [0.088, 8.867, 9.03], [5.784, 6.479, 8.693], [7.687, 3.846, 7.842], [4.573, 2.698, 7.954], [6.152, 9.356, 11.701], [4.927, 7.21, 9.851], [0.469, 8.68, 7.448], [9.09, 5.178, 6.203], [5.977, 8.171, 10.648], [5.279, 3.87, 8.868], [5.208, 9.116, 13.018], [10.352, 9.984, 6.672], [3.19, 2.167, 11.18], [8.898, 0.08, 12.316], [9.738, 0.863, 8.803], [0.528, 3.516, 12.32], [5.798, 6.813, 7.086], [10.154, 5.958, 10.405], [4.536, 1.378, 8.909], [9.944, 0.983, 7.202], [3.575, 8.362, 7.534], [3.573, 5.824, 16.639], [6.461, 5.6, 6.257], [1.687, 0.217, 14.915], [6.073, 9.755, 6.927], [3.961, 2.2, 13.764], [9.519, 5.755, 8.821], [6.605, 8.215, 6.775], [3.15, 3.108, 7.293], [6.627, 10.364, 8.343], [1.504, 2.949, 9.221], [10.481, 7.232, 6.931], [5.018, 1.025, 22.673], [3.095, 0.963, 16.992], [1.516, 7.746, 24.063], [1.514, 9.0, 22.48], [1.548, 9.888, 18.83], [6.765, 5.162, 22.962], [3.301, 7.505, 20.606], [1.518, 6.275, 22.675], [6.764, 3.787, 24.433], [8.512, 9.002, 22.48], [10.266, 5.164, 22.963], [5.018, 2.495, 24.064], [10.398, 8.746, 15.984], [1.323, 3.605, 20.253], [10.43, 0.679, 18.95], [10.312, 4.859, 20.826], [8.515, 6.278, 22.673], [10.138, 7.65, 20.226], [4.672, 2.147, 19.444], [1.519, 3.749, 22.483], [5.043, 5.639, 19.312], [6.846, 4.023, 18.797], [0.264, 3.684, 16.383], [1.573, 8.585, 20.362], [3.301, 0.614, 18.898], [3.268, 1.347, 24.49], [3.265, 3.788, 24.441], [0.418, 1.452, 17.066], [8.43, 3.756, 20.386], [10.261, 1.349, 24.49], [3.268, 6.599, 24.491], [6.753, 5.053, 20.95], [8.964, 9.882, 18.699], [3.46, 6.577, 18.477], [7.417, 1.494, 18.246], [6.765, 9.039, 24.438], [8.516, 1.03, 22.664], [5.016, 6.277, 22.671], [6.816, 2.432, 20.784], [10.263, -0.088, 22.964], [5.117, 3.846, 20.352], [6.764, 6.596, 24.49], [10.266, 6.598, 24.489], [5.022, 9.002, 22.478], [5.013, 3.75, 22.482], [3.265, -0.087, 22.963], [3.286, 10.076, 20.787], [10.304, 10.189, 20.862], [1.515, 1.025, 22.68], [4.949, 8.741, 20.285], [5.017, 7.746, 24.062], [1.562, 7.14, 18.737], [3.266, 9.04, 24.432], [8.516, 2.496, 24.059], [5.589, 2.056, 14.823], [8.757, 3.588, 16.765], [8.516, 3.754, 22.477], [6.77, 1.346, 24.487], [8.515, 7.747, 24.064], [10.264, 3.79, 24.434], [6.768, -0.09, 22.962], [0.781, 4.394, 18.319], [3.13, 4.455, 20.581], [10.297, 6.206, 18.726], [8.576, 8.956, 20.341], [6.813, 7.698, 20.16], [1.516, 2.498, 24.067], [9.419, 6.651, 16.972], [3.267, 5.16, 22.967], [10.261, 9.04, 24.435], [0.879, 5.418, 15.639], [4.319, 8.239, 18.412], [6.123, 5.82, 15.297], [6.892, -0.232, 20.802], [5.73, 3.062, 16.498], [10.507, 6.982, 15.141], [5.5, 9.166, 14.719], [6.342, 1.127, 19.621], [0.429, 9.61, 14.512], [7.062, 8.506, 15.31], [4.33, 8.133, 15.472], [4.411, 6.393, 15.245], [10.296, 4.468, 11.284], [0.884, 8.031, 13.807], [8.516, 5.622, 19.372], [1.853, 1.845, 19.6], [2.038, 3.883, 12.831], [6.841, 6.823, 17.662], [6.797, 6.095, 19.266], [9.838, 2.436, 19.866], [7.539, 6.849, 15.927], [5.526, 0.232, 15.392], [8.848, 6.492, 14.49], [0.973, 6.724, 10.526], [3.927, 6.094, 13.625], [5.249, -0.151, 19.002], [7.219, 3.027, 17.373]]}, "run_times": ["melt and quench of 2 cells with the learned potential PET-MAD, 64 runs (169 atoms): 2,138 to 6,758 s each on 4 vCPUs (AMD EPYC, Intel Xeon).", "r²SCAN relaxation, 127 runs (169 atoms): 109 to 902 s each on 16 vCPUs (AMD EPYC, Intel Xeon).", "HSE06 single point, 4 runs (169 atoms): 449 to 876 s each on 16 vCPUs (AMD EPYC, Intel Xeon)."]}